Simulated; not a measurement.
{"formula": "CaBiGaO4", "space_group": "Cmcm", "property": "band gap under pressure", "method": {"name": "r²SCAN, from cells of slightly less and more volume with the shape and atoms relaxed, at 0 K", "program": "dft", "known_error": "In our tests of r²SCAN on nine mostly stiff crystals without moments, the gap's dE/d ln V was on average 1.0 eV from the measured one and its dE/dP 7 meV per GPa, though a soft crystal's error per GPa can be many times that."}, "notes": ["The slopes leave out spin–orbit coupling, which can change them.", "The remaining notes are on the crystal's structure and ground state.", "With spin–orbit coupling a gap in r²SCAN is usually too narrow, so it needn't be nearer the real one than the gap without."], "caution": "Some of these results are doubtful; see the notes after them.", "structure": {"cell": {"a": 5.982, "b": 9.506, "c": 7.25}, "sites": [["Ca", "4a", 0, 0, 0], ["Bi", "4c", 0, 0.3312, 0.25], ["Ga", "4c", 0, 0.6508, 0.25], ["O", "8f", 0, 0.2415, 0.5453], ["O", "8g", 0.2301, 0.5118, 0.25]], "relaxed_in": "r²SCAN", "starting_structure": "a calculated one from the Alexandria database"}, "values": {"gap_slope_with_pressure_meV_per_GPa": -13.7, "gap_slope_with_log_volume_eV": 1.27, "least_direct_gap_slope_with_log_volume_eV": 1.21, "hydrostatic_bulk_modulus_GPa": 92.4}, "ground_state": {"method": "r²SCAN", "program": "dft", "energy_above_hull_meV_per_atom": 92, "band_gap_eV": 2.15, "band_gap_with_spin_orbit_eV": 1.75, "magnetic_order": "none"}, "notes_on_the_results": {"notes": ["With 2% less and more volume (steps of 0.02 in ln V), and the shape and atoms relaxed, the pressure changes by +1.94 and −1.76 GPa, which is a bulk modulus of 92.4 GPa. Each 1% of volume changes a by 0.59%, b by 0.24% and c by 0.17%.", "The r²SCAN gap changes by −23 meV when squeezed and by +28 meV when stretched, so dE/d ln V is 1.27 eV and dE/dP is −13.7 meV per GPa.", "The least direct gap changes by −23 meV when squeezed and by +26 meV when stretched, so its dE/d ln V is 1.21 eV and its dE/dP is −13.1 meV per GPa.", "A small strain leads to a lower energy, so the structure may be unstable, and these results are for it with its symmetry kept.", "The remaining notes are on the crystal's structure and ground state.", "Without spin–orbit coupling, a wide gap in r²SCAN of an oxide of Bi is typically within about 10% of the measured edge of absorption."]}, "run_times": {"this_property": ["r²SCAN relaxation in a fixed cell, 6 runs (14 atoms, 192 k-points): from 11 s (2 steps) to 16 s (6 steps) on 16 vCPUs, summing to 75 s.", "r²SCAN single point with band energies, 3 runs (14 atoms, 48 k-points, bands at 41 k-points): 14 s each on 4 vCPUs (AMD EPYC), summing to 42 s.", "Together these used 23 vCPU-minutes."]}}